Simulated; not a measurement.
{"formula": "RbPSe2S", "space_group": "Immm", "property": "lattice thermal conductivity", "of": {"temperature_K": 600}, "method": {"name": "the phonons' Boltzmann equation with three-phonon, four-phonon and isotope scattering, and wave-like tunnelling between branches, on forces from r²SCAN+rVV10", "program": "The DFT code, phono3py 4.13 and FourPhonon 1.3, with our own scripts for the force constants", "known_error": "In our tests near 300 K, some in PBEsol, crystals that were too anharmonic for this method or had imaginary modes came out at 0.3 to 4 times the measured value."}, "notes": ["The crystal is taken as perfectly ordered, and any mixing of its elements on one kind of site, as in a solid solution, would usually lower the conductivity, and greatly if their masses differ widely.", "Wavevectors q are in the reciprocal axes of the conventional cell.", "The remaining notes are on the crystal's structure and ground state.", "The gap in r²SCAN+rVV10 is typically 20 to 30% too narrow, by our tests."], "caution": "Some of these results are doubtful; see the notes after them.", "structure": {"cell": {"a": 7.191, "b": 8.583, "c": 9.417}, "sites": [["Rb", "4g", 0, 0.2641, 0], ["P", "4i", 0, 0, 0.3427], ["Se", "8m", 0.2539, 0, 0.2263], ["S", "4h", 0, 0.1819, 0.5]], "relaxed_in": "r²SCAN+rVV10", "starting_structure": "a calculated one, made by putting other elements into a structure from the Materials Project or the Crystallography Open Database and relaxing it with the learned potential PET-OMat"}, "values": {"conductivity_W_per_m_K": null}, "ground_state": {"method": "r²SCAN+rVV10", "program": "dft", "energy_above_hull_meV_per_atom": 13, "magnetic_order": "none"}, "notes_on_the_results": {"notes": ["The conductivity isn't settled, since at 600 K the calculated widths of its phonons are on average 20.1% of their frequencies, counting none as over 100%, and we trust this perturbation theory only up to 8%. Without four-phonon scattering, whose calculated rates are unsure once they are so high, the mean width would be 9.2%. The fitted force constants give no imaginary phonon.", "The solution itself came to 0.30 W/(m K), as a mean over directions. That and the figures below may be far off, and count as no values. In our tests, crystals that were too anharmonic mostly came out at 0.4 to 0.9 times their measured conductivities, but CuI at 4 times. The force constants were fitted to the forces in 128 randomly displaced supercells, with Born charges found by perturbation theory with r²SCAN.", "By direction, the solution came to 0.37 W/(m K) along a, 0.20 along b and 0.33 along c.", "The heat capacity is 1.39 MJ/(m³ K). In displacements as large as classical thermal motion's, the cubic forces are 26% of the harmonic ones. The strongest bonds set that figure, which says little of a loosely held atom. Over all the modes, most of which carry little heat, the phonons' widths are on average 20.1% of their frequencies, and would be 9.2% without four-phonon scattering. Four-phonon collisions make 42% of the scattering of those that carry the heat.", "Half of the heat is carried by phonons below 27 cm⁻¹, and nine tenths below 206, in a spectrum that reaches 538 and whose widest gap runs from 210 to 299. Half is carried by free paths of over 1.8 nm, in modes that hold 1.2% of the heat capacity. Half is carried by phonons that are faster than 1.6 km/s, and half by those that live longer than 1.3 ps. These medians follow whichever modes still carry the heat, so more scattering can raise them.", "By frequency, in steps of 50 cm⁻¹ from zero, the shares of the heat are 72, 9, 7, 0, 3, 0, 0, 0 and 5%, with 4% above 450. By branch, counted from the lowest at each wavevector, the first 6 carry 14, 29, 24, 2, 2 and 3%, and the other 24 together 27%.", "These are the 8 modes with the largest shares of the heat on this mesh of 882 wavevectors, each with its number of equivalent wavevectors, its frequency, speed and lifetime, and their joint share: branch 3 at q = (0, 0, 1/7), ×2, 15 cm⁻¹, 2.9 km/s, 13 ps, 4.0%; branch 2 at q = (0, 1/7, 1/7), ×4, 11 cm⁻¹, 1.4 km/s, 26 ps, 3.6%; branch 2 at q = (1/9, 0, 1/7), ×4, 15 cm⁻¹, 2.3 km/s, 7.4 ps, 2.7%; branch 3 at q = (0, 1/7, 0), ×2, 13 cm⁻¹, 2.3 km/s, 12 ps, 2.5%; branch 3 at q = (1/9, 0, 1/7), ×4, 19 cm⁻¹, 3.1 km/s, 3.5 ps, 2.2%; branch 3 at q = (1/9, 1/7, 0), ×4, 20 cm⁻¹, 3.1 km/s, 3.3 ps, 2.2%; branch 2 at q = (1/9, 1/7, 1/7), ×8, 19 cm⁻¹, 2.3 km/s, 3.2 ps, 2.1%; branch 3 at q = (1/9, 0, 0), ×2, 18 cm⁻¹, 3.4 km/s, 4.1 ps, 1.8%. The modes nearest Γ also stand for the longer waves that the mesh misses, so their shares, and those of the lowest frequencies, depend on the mesh. The four-phonon rates are sampled at random, so the lifetime and share of a mode that is scattered mostly that way can be far off.", "It would be 68% higher without four-phonon scattering, the same with one isotope of each element, and the same by relaxation times, which treat every collision as resisting the flow. Tunnelling between modes gives 50% of it, or 0.15 W/(m K), which is left out of the shares of the heat above. Our own correction for the longest sound waves, which phono3py's mesh samples poorly, gives 6% of the conductivity. In grains of 100 nm, whose walls scatter every phonon, it is 0.29 W/(m K), or 97% as much. That includes 0.15 W/(m K) of tunnelling, which was calculated again with the walls' scattering added to the modes' widths. Of the heat in those grains, tunnelling aside, half is carried below 29 cm⁻¹ and nine tenths below 207, and the lowest three branches carry 65%. With tunnelling, the conductivity within such a grain is 0.36 W/(m K) along a, 0.19 along b and 0.32 along c. Tunnelling isn't calculated again for the mean values without four-phonon scattering and with one isotope of each element, but is held at 0.15 W/(m K).", "By the fitted force constants, the lowest optical mode at Γ is 37 cm⁻¹, with 74% of its kinetic energy on Se and 21% on S; and the lowest mode of the waves that double the cell, at q = (0, 1/2, 1/2), is 15 cm⁻¹, with 44% of its kinetic energy on Se, 26% on S, 19% on Rb and 11% on P. Under 40 cm⁻¹ the fit can be off by tens of cm⁻¹, and can hide a weak instability. A mode can be low because its atoms are heavy, so these shares needn't show which atom is held most loosely.", "At 600 K its phonons are strongly damped. Heat then also shifts their frequencies, which is left out, and can change the value by a third or more.", "A separate calculation of its harmonic spectrum, by frozen waves, found no imaginary mode at its own wavevectors."]}, "run_times": {"this_property": ["Drawing of randomly displaced supercells: 2 s on 4 vCPUs (AMD EPYC).", "r²SCAN+rVV10 single point, 132 runs: from 5 s (30 atoms, 2×2×2 k-mesh) to 42 s (50 atoms, 16 k-points) on 16 vCPUs, summing to 35 min.", "r²SCAN DFPT permittivity and Born charges with their ground state (10 atoms, 96 k-points, further k-points of its own for the field's response): 54 s on 16 vCPUs (Intel Xeon).", "phono3py and FourPhonon, phonon Boltzmann transport with three-phonon scattering and randomly sampled four-phonon processes, after a fit of force constants to given forces (10 atoms, 882 three-phonon q-points): 2.3 min on 16 vCPUs (Intel Xeon).", "Together these used 10 vCPU-hours."]}}